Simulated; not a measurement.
{"material": "amorphous SiO₂/largely crystalline HfO₂ with an oxide layer of 75% Ta and 25% Ga", "family": "dipole layers between amorphous silica and largely crystalline hafnia", "design": {"dopant": "Ga", "codopant": "Ta", "share": 75}, "added_cations_1e14_per_cm2": {"Ga": 1.81, "Ta": 5.44}, "method": "Learned potentials made this structure. NEP89 quenched the two films, and PET-MAD relaxed them, and then, with every mass set to 25 u, melted the middle of the stack at 5000 K, held it at 3200 K for 4.5 ps, cooled it to 1400 K in 9 ps and then to 100 K, and relaxed it. r²SCAN at 500 eV (PAW, Γ point, dipole correction) then relaxed it for up to 12 steps, towards 0.12 eV/Å. Atoms tagged 0 stayed where the potentials put them, and those tagged 2 moved as one body. The undoped stacks' and crystalline oxides' values were calculated beforehand in the DFT code, with the same PAW files. A threshold shift is the vacuum step of a blank, which is the same stack with a layer of HfO₂, less this stack's.", "check_against_measurements": "This method missed its check: for six elements, differences between mean shifts were 0.32 V off, where 0.25 was allowed and predicting no change gives 0.44. That supports a large change's direction, and not its size. The other quantities are unchecked. No measured shift was compared for Ga.", "limits": "There is no silicon channel, gate metal or fixed charge, and the layer was put at the interface by hand. The potentials have no explicit long-range electrostatics. PET-MAD's energies favour large dipoles more than r²SCAN's do, so it probably exaggerates differences between layers. The slab's free faces can set its gap. The melt's height is fixed by an assumed volume for each oxide, which the added thickness mostly repeats.", "note": "This is one small glass. Its step scatters from glass to glass by 0.6 to 1.2 V, depending on the layer, so only the mean of many is a prediction. A state's shares are as the DFT code divides it among the atoms, and another division would give other shares.", "zero_of_the_shifts": "The blank only adds HfO₂ to HfO₂, which should shift nothing, yet its vacuum step lies 0.26 ± 0.05 V from that of the stack with no layer, for an unknown cause. So the zero of these shifts is unsure by about that much, and those from the blank were mostly more negative than the measured ones. This layer's mean shift is negative from the blank and positive from the stack with no layer, so the calculation doesn't show which way it moves a threshold.", "threshold_shift_of_all_cells_V": {"mean": -0.124, "standard_error": 0.075, "cells": 127, "mean_from_the_stack_with_no_layer": 0.145}, "r2SCAN": {"vacuum_step_hafnia_less_silica_eV": -0.381, "slab_gap_eV": 3.042, "highest_filled_state_shares": {"O": 0.92, "Si": 0.0, "Hf": 0.08, "Ga": 0.0, "Ta": 0.0}, "lowest_empty_state_shares": {"O": 0.33, "Si": 0.01, "Hf": 0.06, "Ga": 0.0, "Ta": 0.61}, "threshold_shift_V": -0.073, "largest_force_left_eV_per_angstrom": 0.118, "dopants": {"Ga": {"effective_coordination_number": 4.26, "oxygen_bond_angstrom": 1.88, "share_of_its_oxygens_on_Si": 0.44, "share_of_its_oxygens_on_Hf": 0.67}, "Ta": {"effective_coordination_number": 4.86, "oxygen_bond_angstrom": 1.916, "share_of_its_oxygens_on_Si": 0.2, "share_of_its_oxygens_on_Hf": 0.64}}, "Si_O_Si_bridges": 41, "oxygens_on_one_Si": 14, "O_O_bonds": 0}, "structure_from_the_learned_potentials": {"cell_angstrom": [10.5, 10.5, 30.0], "elements": "O O Si Si Si O O O Si O O Si O O Si O Si O Si Si O O O O O Si O Si O O O O Si O Si Si O O Si O O O O Si O O O O O O Si O O Si O O O O O O Si O Si O Si Si O O O Si Si O O O O O O O Hf O O Hf O Hf O Hf Hf O Hf O Hf Hf O O Hf O O O Hf O O O O O O Hf O O Hf O O Hf O O Hf O Hf O Hf O Hf Hf Hf O Hf O Hf O O O Hf O O O O O O O O O Hf O O Hf O Ga O Ta Ta O O Ta O O Ta Ta Ga O O O O O O O O Ta O O O O", "tags": "11100011100110011011101000011110000000100010011110101111001111101011100022111121112122111221121122212221122111211111211112212211121212112211111211111111111111111111111111", "positions_angstrom": [[7.311, 4.581, 12.742], [9.393, 0.505, 11.086], [0.782, 6.697, 11.247], [5.177, 0.056, 7.055], [10.236, 8.836, 7.441], [8.065, 0.122, 8.754], [5.335, 2.622, 9.466], [1.498, 5.642, 12.25], [6.147, 1.107, 12.686], [1.141, 4.42, 7.834], [4.697, 5.555, 5.874], [9.007, 0.598, 12.675], [4.273, 1.044, 17.807], [2.021, 5.082, 5.47], [1.091, 3.98, 6.268], [2.253, 10.247, 13.028], [6.204, 5.537, 12.126], [6.965, 6.523, 7.018], [9.026, 9.972, 9.884], [4.834, 4.166, 9.552], [5.096, 6.184, 13.099], [5.476, 10.496, 8.618], [7.994, 6.71, 9.388], [4.266, 1.364, 6.656], [8.49, 2.088, 7.025], [3.159, 6.142, 6.0], [2.283, 10.496, 5.684], [5.177, 1.059, 9.838], [5.749, 5.395, 16.47], [1.444, 2.408, 10.603], [5.459, 4.846, 10.868], [9.384, 10.019, 6.645], [2.674, 8.983, 6.198], [4.204, 9.258, 6.776], [2.622, 1.268, 6.668], [8.585, 3.684, 6.682], [8.774, 4.814, 7.862], [2.877, 6.382, 7.587], [2.156, 1.132, 9.876], [6.706, 0.15, 6.449], [2.934, 7.616, 5.316], [1.292, 8.655, 7.03], [3.87, 8.839, 11.555], [8.154, 0.487, 7.176], [1.854, 2.555, 6.09], [8.254, 8.868, 10.759], [1.206, 6.31, 9.717], [3.244, 4.386, 13.231], [3.23, 4.558, 9.463], [9.471, 7.399, 7.248], [3.808, 2.978, 13.868], [7.084, 4.106, 6.091], [9.657, 6.635, 11.379], [2.342, 9.35, 11.668], [6.084, 0.704, 11.121], [3.555, 4.402, 17.81], [10.009, 3.853, 5.835], [5.543, 4.683, 8.238], [6.121, 9.706, 16.728], [1.268, 8.13, 11.746], [8.262, 7.279, 10.845], [4.233, 3.271, 15.422], [1.123, 0.191, 14.074], [2.164, 1.002, 8.228], [4.269, 4.608, 16.365], [2.068, 5.464, 8.651], [1.657, 10.215, 10.472], [3.678, 1.072, 10.39], [5.08, 2.252, 13.152], [8.352, 6.4, 7.88], [6.032, 5.204, 6.764], [10.206, 9.215, 9.022], [9.354, 3.211, 23.039], [1.848, 10.071, 22.42], [9.827, 10.265, 18.846], [4.78, 3.423, 19.948], [1.064, 6.499, 15.11], [2.958, 7.875, 20.94], [3.291, 8.472, 22.869], [2.476, 6.718, 18.765], [7.377, 6.774, 22.191], [9.262, 8.365, 18.511], [9.933, 8.555, 24.684], [5.83, 3.574, 21.743], [1.879, 1.476, 24.345], [3.06, 1.435, 22.682], [4.901, 8.168, 13.17], [4.949, 5.505, 21.641], [1.424, 3.494, 12.312], [4.108, 3.253, 22.835], [8.666, 1.292, 22.834], [0.633, 10.395, 20.682], [0.298, 8.352, 20.091], [6.79, 4.627, 23.58], [5.88, 10.343, 21.778], [8.101, 5.925, 17.702], [9.745, 6.905, 22.798], [7.192, 7.618, 24.61], [5.916, 6.491, 23.659], [1.908, 1.548, 20.937], [9.859, 10.046, 22.544], [1.484, 3.427, 22.546], [1.96, 8.523, 24.499], [9.594, 1.422, 20.844], [7.066, 0.915, 18.828], [0.605, 6.798, 24.259], [1.702, 6.687, 22.56], [6.242, 8.044, 14.938], [6.592, 7.7, 20.459], [10.118, 5.11, 21.124], [1.871, 4.902, 24.568], [3.311, 1.708, 19.482], [7.636, 4.436, 20.885], [1.634, 2.199, 18.324], [8.898, 1.544, 18.987], [7.082, 1.04, 15.568], [8.699, 5.115, 22.8], [4.106, 8.238, 17.273], [4.067, 5.271, 19.634], [3.231, 5.689, 15.759], [1.181, 6.546, 20.518], [3.002, 5.048, 22.86], [0.491, 3.26, 24.24], [5.365, 6.695, 19.032], [8.361, 8.414, 23.205], [9.875, 1.294, 24.527], [3.513, 8.645, 19.133], [8.575, 6.955, 19.931], [6.856, 1.841, 21.987], [7.358, 10.208, 23.203], [1.501, 5.864, 17.08], [9.895, 5.085, 24.58], [2.346, 10.221, 19.33], [5.376, 8.263, 22.422], [7.622, 9.243, 21.054], [5.183, 9.259, 20.044], [3.921, 6.638, 23.92], [4.287, 10.396, 23.107], [8.66, 8.832, 16.155], [5.854, 10.195, 13.528], [5.909, 7.645, 17.085], [4.481, 1.175, 21.006], [9.05, 6.645, 14.19], [0.667, 10.144, 24.133], [8.382, 4.139, 15.36], [2.636, 6.093, 13.94], [10.207, 3.831, 13.062], [6.038, 1.063, 17.276], [8.972, 5.138, 19.611], [10.406, 1.05, 13.385], [7.709, 1.57, 12.868], [7.48, 4.362, 16.89], [2.404, 2.216, 13.571], [6.214, 2.979, 17.218], [0.854, 2.233, 16.696], [7.256, 9.715, 15.028], [8.837, 4.83, 13.669], [3.251, 7.798, 14.002], [6.954, 6.965, 11.729], [8.525, 9.773, 13.541], [0.472, 9.233, 14.501], [0.932, 4.054, 16.345], [0.081, 7.497, 17.132], [7.251, 8.358, 18.46], [0.23, 5.48, 18.769], [10.104, 7.768, 15.205], [1.482, 0.871, 15.52], [8.511, 3.558, 18.468], [9.636, 1.763, 17.069], [2.501, 5.004, 20.79]]}, "structure_after_r2SCAN": {"cell_angstrom": [10.5, 10.5, 30.0], "elements": "O O Si Si Si O O O Si O O Si O O Si O Si O Si Si O O O O O Si O Si O O O O Si O Si Si O O Si O O O O Si O O O O O O Si O O Si O O O O O O Si O Si O Si Si O O O Si Si O O O O O O O Hf O O Hf O Hf O Hf Hf O Hf O Hf Hf O O Hf O O O Hf O O O O O O Hf O O Hf O O Hf O O Hf O Hf O Hf O Hf Hf Hf O Hf O Hf O O O Hf O O O O O O O O O Hf O O Hf O Ga O Ta Ta O O Ta O O Ta Ta Ga O O O O O O O O Ta O O O O", "tags": "11100011100110011011101000011110000000100010011110101111001111101011100022111121112122111221121122212221122111211111211112212211121212112211111211111111111111111111111111", "positions_angstrom": [[7.201, 4.308, 12.721], [9.402, 0.314, 11.163], [0.724, 6.531, 11.244], [5.177, 0.056, 7.055], [10.236, 8.836, 7.441], [8.065, 0.122, 8.754], [5.268, 2.559, 9.426], [1.43, 5.426, 12.201], [6.129, 0.788, 12.684], [1.141, 4.42, 7.834], [4.697, 5.555, 5.874], [8.979, 0.262, 12.75], [4.202, 0.311, 17.783], [2.021, 5.082, 5.47], [1.091, 3.98, 6.268], [2.232, 9.952, 12.992], [6.179, 5.349, 12.108], [6.965, 6.523, 7.018], [8.984, 9.896, 9.886], [4.803, 4.11, 9.508], [5.005, 5.932, 13.032], [5.476, 10.496, 8.618], [7.95, 6.622, 9.39], [4.266, 1.364, 6.656], [8.49, 2.088, 7.025], [3.159, 6.142, 6.0], [2.283, 10.496, 5.684], [5.168, 1.008, 9.856], [5.74, 4.813, 16.342], [1.39, 2.238, 10.541], [5.46, 4.744, 10.812], [9.384, 10.019, 6.645], [2.674, 8.983, 6.198], [4.204, 9.258, 6.776], [2.622, 1.268, 6.668], [8.585, 3.684, 6.682], [8.774, 4.814, 7.862], [2.877, 6.382, 7.587], [2.172, 0.994, 9.866], [6.706, 0.15, 6.449], [2.934, 7.616, 5.316], [1.292, 8.655, 7.03], [3.839, 8.576, 11.482], [8.154, 0.487, 7.176], [1.854, 2.555, 6.09], [8.167, 8.761, 10.688], [1.158, 6.262, 9.697], [3.235, 4.081, 13.145], [3.21, 4.531, 9.444], [9.471, 7.399, 7.248], [3.72, 2.623, 13.758], [7.084, 4.106, 6.091], [9.604, 6.522, 11.378], [2.33, 9.129, 11.594], [6.116, 0.572, 11.081], [3.512, 3.835, 17.695], [10.009, 3.853, 5.835], [5.543, 4.683, 8.238], [6.129, 9.105, 16.708], [1.211, 7.965, 11.711], [8.213, 7.174, 10.853], [4.128, 2.796, 15.322], [1.098, -0.285, 14.089], [2.164, 1.002, 8.228], [4.231, 4.104, 16.278], [2.068, 5.464, 8.651], [1.721, 10.036, 10.395], [3.679, 0.98, 10.438], [5.012, 1.894, 13.094], [8.352, 6.4, 7.88], [6.032, 5.204, 6.764], [10.206, 9.215, 9.022], [9.284, 2.38, 22.978], [1.778, 9.241, 22.359], [9.764, 9.496, 18.8], [4.647, 2.657, 19.836], [1.058, 5.986, 15.057], [2.905, 7.068, 20.883], [3.22, 7.641, 22.808], [2.4, 6.029, 18.702], [7.3, 5.948, 22.133], [9.192, 7.593, 18.53], [9.862, 7.725, 24.623], [5.724, 2.712, 21.635], [1.808, 0.646, 24.284], [2.989, 0.605, 22.621], [4.806, 7.9, 13.136], [4.889, 4.68, 21.564], [1.373, 3.289, 12.236], [4.037, 2.423, 22.774], [8.595, 0.462, 22.774], [0.554, 9.591, 20.644], [0.207, 7.567, 20.081], [6.719, 3.797, 23.519], [5.812, 9.546, 21.74], [8.039, 5.194, 17.66], [9.674, 6.075, 22.737], [7.121, 6.788, 24.549], [5.846, 5.661, 23.598], [1.844, 0.73, 20.889], [9.789, 9.216, 22.483], [1.413, 2.597, 22.485], [1.889, 7.693, 24.438], [9.545, 0.629, 20.788], [7.037, 0.292, 18.802], [0.535, 5.967, 24.198], [1.632, 5.857, 22.499], [6.167, 7.602, 14.836], [6.507, 6.9, 20.42], [10.033, 4.3, 21.033], [1.801, 4.072, 24.507], [3.247, 0.942, 19.458], [7.548, 3.61, 20.773], [1.677, 1.645, 18.306], [8.904, 0.804, 18.92], [7.057, 0.498, 15.6], [8.628, 4.285, 22.739], [4.086, 7.604, 17.225], [3.994, 4.541, 19.575], [3.228, 5.239, 15.707], [1.098, 5.747, 20.464], [2.932, 4.218, 22.799], [0.42, 2.429, 24.179], [5.284, 5.981, 18.957], [8.291, 7.584, 23.144], [9.804, 0.464, 24.466], [3.452, 7.895, 19.093], [8.468, 6.167, 19.906], [6.805, 1.028, 21.936], [7.288, 9.378, 23.142], [1.446, 5.258, 17.008], [9.825, 4.255, 24.519], [2.266, 9.449, 19.273], [5.305, 7.433, 22.361], [7.553, 8.431, 20.996], [5.113, 8.508, 20.016], [3.85, 5.808, 23.859], [4.216, 9.565, 23.046], [8.627, 8.299, 16.053], [5.83, 9.843, 13.46], [5.869, 7.03, 16.993], [4.459, 0.458, 20.99], [9.018, 6.153, 14.18], [0.596, 9.314, 24.072], [8.315, 3.519, 15.237], [2.671, 5.759, 13.923], [10.111, 3.461, 12.909], [5.97, 0.435, 17.279], [8.884, 4.363, 19.528], [10.342, 0.628, 13.561], [7.68, 1.231, 12.971], [7.421, 3.675, 16.788], [2.29, 1.941, 13.445], [6.094, 2.368, 17.182], [0.912, 1.654, 16.666], [7.244, 9.207, 14.983], [8.749, 4.372, 13.629], [3.171, 7.501, 13.987], [6.947, 6.791, 11.781], [8.482, 9.362, 13.47], [0.483, 8.743, 14.479], [0.883, 3.469, 16.262], [-0.009, 6.862, 17.077], [7.204, 7.634, 18.394], [0.147, 4.816, 18.694], [10.099, 7.26, 15.171], [1.641, 0.366, 15.476], [8.485, 2.807, 18.326], [9.747, 1.023, 17.041], [2.422, 4.228, 20.706]]}, "run_times": ["melt and quench of 2 cells with the learned potential PET-MAD, 64 runs (170 atoms): 2,412 to 5,219 s each on 4 vCPUs (AMD EPYC, Intel Xeon).", "r²SCAN relaxation, 128 runs (170 atoms): 120 to 754 s each on 16 vCPUs (AMD EPYC, Intel Xeon).", "HSE06 single point, 4 runs (170 atoms): 473 to 785 s each on 16 vCPUs (AMD EPYC, Intel Xeon)."]}